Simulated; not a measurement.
{"material": "amorphous SiO₂/largely crystalline HfO₂ with an oxide layer of 75% Lu and 25% Pm", "family": "dipole layers between amorphous silica and largely crystalline hafnia", "design": {"dopant": "Pm", "codopant": "Lu", "share": 75}, "added_cations_1e14_per_cm2": {"Lu": 5.44, "Pm": 1.81}, "method": "Learned potentials made this structure. NEP89 quenched the two films, and PET-MAD relaxed them, and then, with every mass set to 25 u, melted the middle of the stack at 5000 K, held it at 3200 K for 4.5 ps, cooled it to 1400 K in 9 ps and then to 100 K, and relaxed it. r²SCAN in our DFT code at 500 eV (PAW, Γ point, dipole correction) then relaxed it for up to 12 steps, towards 0.12 eV/Å. Atoms tagged 0 stayed where the potentials put them, and those tagged 2 moved as one body. The undoped stacks' and crystalline oxides' values were calculated beforehand in our DFT code, with the same PAW files. A threshold shift is the vacuum step of a blank, which is the same stack with a layer of HfO₂, less this stack's. The learned potential is poor for open 4f shells, so it melted La in place of Pm, and only the DFT relaxation tells the two apart. There Pm is trivalent, with its 4f electrons held in the core, so their levels are left out of the gap.", "check_against_measurements": "This method missed its check: for six elements, differences between mean shifts were 0.32 V off, where 0.25 was allowed and predicting no change gives 0.44. That supports a large change's direction, and not its size. The other quantities are unchecked. No measured shift was compared for Lu. No measured shift was compared for Pm.", "limits": "There is no silicon channel, gate metal or fixed charge, and the layer was put at the interface by hand. The potentials have no explicit long-range electrostatics. PET-MAD's energies favour large dipoles more than r²SCAN's do, so it probably exaggerates differences between layers. The slab's free faces can set its gap. The melt's height is fixed by an assumed volume for each oxide, which the added thickness mostly repeats.", "note": "This is one small glass. Its step scatters from glass to glass by 0.6 to 1.2 V, depending on the layer, so only the mean of many is a prediction. A state's shares are as our DFT code divides it among the atoms, and another division would give other shares.", "caution": "Some of these results are doubtful; see the notes after them.", "zero_of_the_shifts": "The blank only adds HfO₂ to HfO₂, which should shift nothing, yet its vacuum step lies 0.26 ± 0.05 V from that of the stack with no layer, for an unknown cause. So the zero of these shifts is unsure by about that much, and those from the blank were mostly more negative than the measured ones.", "threshold_shift_of_all_cells_V": {"mean": -0.288, "standard_error": 0.068, "cells": 128, "mean_from_the_stack_with_no_layer": -0.024}, "r2SCAN": {"vacuum_step_hafnia_less_silica_eV": -0.577, "slab_gap_eV": 3.87, "highest_filled_state_shares": {"Si": 0.0, "O": 0.91, "Hf": 0.02, "Pm": 0.01, "Lu": 0.05}, "lowest_empty_state_shares": {"Si": 0.06, "O": 0.52, "Hf": 0.38, "Pm": 0.03, "Lu": 0.02}, "threshold_shift_V": -0.963, "largest_force_left_eV_per_angstrom": 0.368, "dopants": {"Lu": {"effective_coordination_number": 4.85, "oxygen_bond_angstrom": 2.195, "share_of_its_oxygens_on_Si": 0.6, "share_of_its_oxygens_on_Hf": 0.6}, "Pm": {"effective_coordination_number": 5.04, "oxygen_bond_angstrom": 2.352, "share_of_its_oxygens_on_Si": 0.4, "share_of_its_oxygens_on_Hf": 0.7}}, "Si_O_Si_bridges": 40, "oxygens_on_one_Si": 16, "O_O_bonds": 0}, "structure_from_the_learned_potentials": {"cell_angstrom": [10.5, 10.5, 30.0], "elements": "Si O Si O O O O Si Si Si O Si Si O O O O O Si O O O Si Si O O Si O O Si Si O Si O O O O O Si O O Si O O O O O Si Si O O O O Si Si O O O O O O Si Si O O O O Si O Si O O O Hf Hf O Hf Hf O Hf Hf O O O O O O O O O Hf Hf Hf O O O O O O O Hf Hf Hf Hf O O O O Hf O O O Hf O O Hf O O O O O Hf O O O O O Hf O O O O Hf O Hf Hf Hf Hf O O O O O Hf Pm O Lu O O Lu Lu O Lu O Lu Lu O O O O O Pm O O", "tags": "11111001000011011001110101010110000100111000010100101100000111001011101122211121121121111122211112121112121211111212221211212212111211111211122111111111111111111111", "positions_angstrom": [[7.316, 5.794, 10.154], [2.338, 0.179, 14.936], [1.221, 3.904, 10.798], [1.106, 0.124, 12.469], [7.42, 0.414, 10.285], [4.228, 0.771, 6.328], [3.615, 0.023, 8.682], [10.268, 6.531, 10.458], [8.544, 1.323, 6.444], [1.654, 8.799, 6.948], [7.317, 7.693, 6.425], [6.32, 3.353, 6.48], [6.15, 8.18, 11.797], [7.179, 4.118, 10.167], [10.498, 6.438, 8.869], [5.469, 9.544, 11.103], [3.778, 0.687, 12.971], [3.289, 8.769, 6.779], [4.272, 9.977, 7.297], [8.738, 6.096, 10.804], [0.402, 2.548, 15.117], [5.387, 7.75, 13.158], [1.027, 1.058, 6.159], [5.933, 3.226, 9.502], [3.034, 5.487, 8.345], [5.428, 1.922, 10.366], [7.544, 6.204, 7.068], [0.11, 8.0, 10.885], [8.376, 9.32, 8.308], [6.043, 0.584, 11.088], [5.197, 0.806, 13.844], [3.107, 3.1, 7.454], [0.102, 6.146, 7.289], [7.594, 2.522, 5.895], [7.888, 10.376, 6.028], [8.606, 1.203, 15.944], [9.104, 5.886, 6.761], [1.35, 9.315, 8.49], [0.634, 1.039, 11.193], [9.865, 0.334, 10.375], [0.587, 5.314, 11.19], [2.081, 4.222, 7.989], [1.308, 1.248, 7.765], [0.946, 4.78, 6.982], [2.177, 1.953, 5.381], [0.472, 2.632, 11.584], [8.712, 1.345, 8.088], [9.367, 10.381, 15.413], [7.343, 9.203, 7.028], [6.665, 4.953, 6.487], [6.298, 1.085, 12.636], [1.139, 9.95, 5.901], [6.518, 1.678, 17.778], [3.574, 5.261, 9.979], [8.544, 0.18, 9.212], [5.803, 9.532, 7.42], [6.145, 2.661, 7.958], [0.892, 7.412, 6.64], [7.179, 6.339, 8.646], [8.525, 9.024, 15.644], [1.165, 3.63, 9.21], [2.478, 10.186, 13.413], [2.012, 0.276, 8.876], [4.918, 3.121, 5.643], [2.835, 4.052, 11.043], [10.025, 1.533, 5.799], [1.942, 0.978, 10.284], [9.474, 6.354, 14.546], [4.876, 4.416, 9.583], [3.613, 2.255, 6.154], [7.568, 8.718, 12.445], [9.396, 0.227, 13.827], [1.717, 9.691, 22.77], [8.723, 8.02, 23.9], [10.484, 5.583, 22.292], [9.718, 4.782, 14.22], [8.706, 2.722, 21.719], [8.476, 2.441, 17.518], [8.732, 4.594, 22.798], [3.345, 5.664, 18.199], [5.392, 7.865, 20.149], [6.973, 6.775, 24.028], [6.931, 6.367, 20.391], [7.142, 1.084, 21.409], [5.221, 1.628, 23.475], [5.14, 1.667, 19.908], [10.345, 8.815, 20.03], [2.883, 3.008, 15.803], [3.41, 1.124, 17.565], [3.578, 8.964, 20.492], [3.464, 0.292, 23.307], [6.965, 0.292, 23.319], [5.22, 8.028, 23.894], [3.508, 6.463, 16.376], [3.271, 1.084, 21.475], [7.848, 6.562, 14.691], [1.453, 2.342, 19.782], [3.475, 9.214, 24.61], [1.934, 7.509, 18.259], [8.723, 1.624, 23.49], [0.004, 0.682, 19.466], [1.559, 1.428, 16.293], [3.556, 0.371, 19.548], [3.483, 5.586, 22.29], [3.527, 3.67, 21.274], [1.722, 1.628, 23.472], [5.134, 9.758, 18.714], [1.712, 7.121, 22.094], [6.782, 0.385, 19.439], [3.284, 6.23, 20.284], [10.027, 7.448, 13.541], [4.703, 4.168, 17.629], [1.806, 2.72, 21.745], [5.234, 4.6, 22.787], [7.116, 8.956, 20.166], [10.462, 0.29, 23.318], [5.214, 7.12, 22.088], [3.473, 6.773, 24.031], [5.108, 2.13, 14.786], [10.469, 9.21, 24.619], [2.653, 8.626, 13.287], [6.935, 8.462, 14.552], [6.962, 9.213, 24.619], [9.503, 4.188, 17.568], [1.732, 4.598, 22.789], [10.474, 6.769, 24.037], [6.964, 3.664, 21.284], [6.988, 5.584, 22.29], [0.013, 3.682, 21.366], [8.784, 7.381, 18.104], [10.456, 6.52, 15.867], [5.222, 9.693, 22.758], [4.819, 2.366, 16.867], [4.954, 7.066, 18.413], [0.156, 4.019, 19.145], [8.688, 7.539, 19.989], [5.253, 2.708, 21.692], [1.719, 8.023, 23.899], [8.643, 0.327, 18.697], [10.342, 5.931, 20.205], [10.355, 1.083, 21.462], [8.726, 7.117, 22.092], [8.717, 9.687, 22.773], [1.792, 8.074, 20.162], [6.021, 5.41, 15.795], [4.819, 4.972, 13.875], [9.723, 9.05, 12.401], [3.572, 6.512, 10.93], [0.147, 1.835, 17.746], [1.03, 4.596, 15.66], [3.41, 6.65, 13.053], [1.665, 4.613, 17.924], [10.474, 8.083, 17.227], [0.222, 10.095, 16.285], [4.24, 8.381, 16.956], [3.454, 3.474, 13.755], [2.152, 5.05, 13.896], [5.884, 7.743, 16.004], [7.432, 3.499, 15.98], [5.646, 10.081, 14.751], [9.011, 2.649, 19.631], [8.748, 2.739, 14.142], [1.717, 10.127, 19.12], [6.306, 6.83, 10.911]]}, "structure_after_r2SCAN": {"cell_angstrom": [10.5, 10.5, 30.0], "elements": "Si O Si O O O O Si Si Si O Si Si O O O O O Si O O O Si Si O O Si O O Si Si O Si O O O O O Si O O Si O O O O O Si Si O O O O Si Si O O O O O O Si Si O O O O Si O Si O O O Hf Hf O Hf Hf O Hf Hf O O O O O O O O O Hf Hf Hf O O O O O O O Hf Hf Hf Hf O O O O Hf O O O Hf O O Hf O O O O O Hf O O O O O Hf O O O O Hf O Hf Hf Hf Hf O O O O O Hf Pm O Lu O O Lu Lu O Lu O Lu Lu O O O O O Pm O O", "tags": "11111001000011011001110101010110000100111000010100101100000111001011101122211121121121111122211112121112121211111212221211212212111211111211122111111111111111111111", "positions_angstrom": [[7.235, 5.814, 10.149], [1.792, 0.111, 15.09], [1.116, 3.822, 10.75], [0.766, -0.02, 12.502], [7.427, 0.408, 10.354], [4.228, 0.771, 6.328], [3.615, 0.023, 8.682], [10.208, 6.518, 10.455], [8.544, 1.323, 6.444], [1.654, 8.799, 6.948], [7.317, 7.693, 6.425], [6.32, 3.353, 6.48], [5.77, 8.184, 11.458], [7.166, 4.136, 10.158], [10.498, 6.438, 8.869], [5.287, 9.561, 10.66], [3.242, 0.606, 12.972], [3.289, 8.769, 6.779], [4.272, 9.977, 7.297], [8.608, 6.305, 10.798], [-0.438, 2.704, 14.701], [4.776, 7.946, 12.688], [1.027, 1.058, 6.159], [5.909, 3.25, 9.492], [3.034, 5.487, 8.345], [5.442, 1.941, 10.338], [7.544, 6.204, 7.068], [0.142, 7.927, 11.003], [8.376, 9.32, 8.308], [5.923, 0.532, 11.005], [4.645, 0.769, 13.855], [3.107, 3.1, 7.454], [0.102, 6.146, 7.289], [7.594, 2.522, 5.895], [7.888, 10.376, 6.028], [7.56, 1.235, 15.278], [9.104, 5.886, 6.761], [1.35, 9.315, 8.49], [0.544, 0.93, 11.192], [9.843, 0.252, 10.278], [0.344, 5.165, 11.077], [2.081, 4.222, 7.989], [1.308, 1.248, 7.765], [0.946, 4.78, 6.982], [2.177, 1.953, 5.381], [0.397, 2.527, 11.51], [8.712, 1.345, 8.088], [8.469, 10.477, 14.882], [7.343, 9.203, 7.028], [6.665, 4.953, 6.487], [5.806, 0.895, 12.63], [1.139, 9.95, 5.901], [5.407, 2.026, 17.262], [3.492, 5.241, 10.008], [8.544, 0.18, 9.212], [5.803, 9.532, 7.42], [6.145, 2.661, 7.958], [0.892, 7.412, 6.64], [7.179, 6.339, 8.646], [7.681, 9.099, 15.189], [1.144, 3.571, 9.154], [2.026, 10.138, 13.559], [2.012, 0.276, 8.876], [4.918, 3.121, 5.643], [2.737, 3.972, 10.998], [10.025, 1.533, 5.799], [1.897, 0.833, 10.349], [8.685, 6.322, 14.219], [4.823, 4.404, 9.649], [3.613, 2.255, 6.154], [7.096, 8.664, 12.275], [8.798, 0.303, 13.327], [0.32, 9.899, 22.226], [7.326, 8.227, 23.356], [9.087, 5.791, 21.748], [9.078, 4.896, 13.578], [7.31, 2.905, 21.17], [7.339, 2.471, 16.901], [7.335, 4.801, 22.253], [2.005, 5.963, 17.666], [3.986, 8.065, 19.569], [5.577, 6.982, 23.484], [5.523, 6.554, 19.816], [5.694, 1.274, 20.852], [3.824, 1.835, 22.93], [3.789, 2.027, 19.209], [8.926, 8.984, 19.398], [2.021, 3.061, 15.335], [1.929, 1.614, 17.386], [2.258, 9.168, 20.003], [2.067, 0.5, 22.763], [5.568, 0.499, 22.775], [3.823, 8.236, 23.35], [1.956, 6.603, 15.763], [2.007, 1.363, 20.96], [7.068, 6.526, 14.386], [0.029, 2.514, 19.326], [2.078, 9.422, 24.066], [0.517, 7.617, 17.832], [7.327, 1.831, 22.946], [-1.386, 0.84, 18.971], [0.471, 1.513, 15.967], [2.238, 0.566, 19.096], [2.087, 5.794, 21.746], [2.124, 3.903, 20.726], [0.326, 1.835, 22.928], [3.814, 10.108, 18.14], [0.315, 7.328, 21.549], [5.488, 0.625, 18.861], [2.012, 6.486, 19.754], [9.403, 7.574, 13.532], [3.591, 4.545, 17.211], [0.416, 2.94, 21.227], [3.837, 4.808, 22.243], [5.744, 9.148, 19.576], [9.066, 0.497, 22.773], [3.817, 7.328, 21.544], [2.076, 6.98, 23.487], [4.4, 2.095, 14.732], [9.072, 9.417, 24.075], [2.326, 8.586, 13.711], [6.058, 8.321, 14.257], [5.566, 9.42, 24.075], [7.762, 4.446, 17.438], [0.336, 4.805, 22.245], [9.077, 6.976, 23.493], [5.581, 3.862, 20.736], [5.592, 5.792, 21.746], [-1.394, 3.895, 20.829], [7.324, 7.411, 17.511], [9.396, 6.306, 15.693], [3.825, 9.9, 22.214], [3.514, 2.651, 16.752], [3.518, 7.425, 17.773], [-1.211, 4.215, 18.646], [7.271, 7.706, 19.426], [3.846, 2.92, 21.128], [0.322, 8.231, 23.355], [7.329, 0.403, 18.048], [8.951, 6.13, 19.674], [8.976, 1.222, 20.948], [7.329, 7.324, 21.548], [7.32, 9.895, 22.229], [0.429, 8.323, 19.651], [5.744, 5.409, 16.022], [4.363, 5.01, 14.031], [9.241, 9.002, 12.161], [3.348, 6.455, 10.981], [-1.118, 2.025, 17.225], [0.438, 4.758, 15.044], [3.07, 6.594, 13.204], [0.416, 4.686, 17.485], [9.151, 8.107, 16.741], [-0.72, 10.25, 15.834], [3.04, 8.525, 15.963], [3.121, 3.495, 13.488], [1.684, 4.979, 13.38], [4.708, 7.42, 15.341], [6.845, 3.604, 15.21], [4.882, 9.975, 14.768], [7.729, 2.602, 19.151], [8.125, 2.816, 13.599], [0.389, 10.316, 18.715], [6.058, 6.745, 10.775]]}, "notes_on_the_results": {"known_limit": "Where our DFT code holds a lanthanide's 4f shell in the core, it uses pslibrary's PAW files with an added f projector. That projector was set by agreement with VASP, so a repeat in VASP isn't wholly independent. "}, "run_times": ["melt and quench of 2 cells with the learned potential PET-MAD, 64 runs (164 atoms): 2,552 to 5,030 s each on 4 vCPUs (AMD EPYC, Intel Xeon).", "r²SCAN relaxation in our DFT code, 128 runs (164 atoms): 147 to 1,136 s each on 16 vCPUs (AMD EPYC, Intel Xeon).", "HSE06 single point in our DFT code, 4 runs (164 atoms): 464 to 1,301 s each on 16 vCPUs (AMD EPYC, Intel Xeon)."]}